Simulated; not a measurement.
{"formula": "K2Hf3OF12", "space_group": "R-3m", "property": "effective masses", "method": {"name": "r²SCAN without spin–orbit coupling or phonons, as the bare bands' conductivity masses, averaged over each edge's carriers at 300 K", "program": "The DFT code and BoltzTraP2 26.3.1"}, "notes": ["A carrier's mass is the harmonic mean over directions.", "The distance to the next band is the least at one k-point, among the states within 0.1 eV of the edge.", "A density-of-states mass gives the effective density of states at 300 K, and can lie under the conductivity mass where a band isn't parabolic.", "Values are capped at 50 mₑ. A heavier mass is only rough, and the interpolation's noise can make it far too light.", "Coordinates of k are in the reciprocal axes of the conventional cell.", "The remaining notes are on the crystal's structure and ground state.", "The gap of a halide in r²SCAN is typically 25 to 35% too narrow, by our tests."], "caution": "Some of these results are doubtful; see the notes after them.", "values": {"electron_mass_mₑ": "over 50", "electron_masses_by_direction_mₑ": {"in the ab plane": "over 50", "along c": "over 50"}, "electron_density_of_states_mass_mₑ": 27, "effective_density_of_conduction_states_at_300_K_per_cm3": 3.4e+21, "conduction_bottom_at": "near k = (0.35, 0.35, 0.06)", "distance_to_the_next_conduction_band_eV": 0.0, "hole_mass_mₑ": 47, "hole_masses_by_direction_mₑ": {"in the ab plane": 32, "along c": "over 50"}, "hole_density_of_states_mass_mₑ": 23, "effective_density_of_valence_states_at_300_K_per_cm3": 2.8e+21, "valence_top_at": "near k = (0.17, 0.17, 1.5)", "distance_to_the_next_valence_band_eV": 0.0}, "structure": {"cell": {"a": 7.648, "c": 28.713}, "sites": [["K", "3a", 0, 0, 0], ["K", "3b", 0, 0, 0.5], ["K", "6c", 0, 0, 0.1378], ["Hf", "18h", 0.1513, 0.8487, 0.2711], ["O", "6c", 0, 0, 0.2862], ["F", "18f", 0.3493, 0, 0], ["F", "18h", 0.1118, 0.8882, 0.5921], ["F", "18h", 0.1445, 0.8555, 0.2023], ["F", "18h", 0.1619, 0.8381, 0.9233]], "relaxed_in": "r²SCAN", "starting_structure": "a measured one from the Crystallography Open Database"}, "ground_state": {"method": "r²SCAN", "program": "dft", "energy_above_hull_meV_per_atom": 0, "magnetic_order": "none"}, "notes_on_the_results": {"notes": ["The conduction band comes within 0.02 eV of its bottom at a point near k = (0.17, 0.17, 1.5) too.", "Electrons, whose edge lies at a point near k = (0.35, 0.35, 0.06): 51 mₑ in the ab plane and 290 along c, with a harmonic mean of 70. Their band comes within 0.02 eV of that edge at a point near k = (0.17, 0.17, 1.5), where the gap counts as direct. Their density-of-states mass, with all bands and valleys, is 26.5 mₑ. At the edge's own wavevector, the next band lies 0.11 eV higher. Among the states within 0.1 eV of the edge, that vertical distance falls to zero.", "Holes, whose edge lies at a point near k = (0.17, 0.17, 1.5): 32.1 mₑ in the ab plane and 480 along c, with a harmonic mean of 46.6. Their density-of-states mass, with all bands and valleys, is 23.0 mₑ. At the edge's own wavevector, the next band lies 0.18 eV lower. Among the states within 0.1 eV of the edge, that vertical distance falls to zero."], "on_the_method": {"known_error": "We have no test on bands as narrow as its electrons' and holes', whose masses depend strongly on the functional, and whose real carriers often hop as small polarons."}}, "run_times": {"this_property": ["r²SCAN single point with band energies, 4 runs (36 atoms, 25 k-points): from 13 s (bands at 20 k-points) to 1.9 min (bands at 320 k-points) on 16 vCPUs (AMD EPYC), summing to 4.4 min.", "r²SCAN single point with band energies (36 atoms, 25 k-points, bands at 2 k-points): 16 s on 4 vCPUs (AMD EPYC).", "BoltzTraP2, band interpolation and Boltzmann transport (36 atoms, 11 bands, 71 irreducible k-points): 4 s on 4 vCPUs (AMD EPYC).", "Together these used 72 vCPU-minutes."]}}